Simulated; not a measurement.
{"material": "A free film of monoclinic (P2₁/c) Hf0.5Zr0.5O2 with (111) faces, 5 layers of cations thick, at its crystal's own lattice, with 2 × (O replaced by 2 F) on each face of the cell", "series": ["A free film of monoclinic (P2₁/c) Hf0.5Zr0.5O2 with (111) faces, 5 layers of cations thick, at its crystal's own lattice, with both faces ended alike. What changes is the ending.", "A free film of a compound in the phase monoclinic (P2₁/c) with (111) faces, 5 layers of cations thick, at its crystal's own lattice, with 2 × (O replaced by 2 F) on each face of the cell. What changes is the compound.", "A free film of Hf0.5Zr0.5O2 with faces that come from the fluorite cube's {111}, 5 layers of cations thick, at its crystal's own lattice, with 2 × (O replaced by 2 F) on each face of the cell. What changes is the phase and its face.", "A free film of monoclinic (P2₁/c) Hf0.5Zr0.5O2 with (111) faces, 5 layers of cations thick, at its crystal's own lattice, with n × (O replaced by 2 F) on each face of the cell. What changes is the number n."], "method": "Plane-wave PAW DFT in VASP 6.6.1, with static nuclei and a 600 eV cutoff, on a neutral periodic film of Zr10Hf10O36F8 with 14 Å of vacuum and a dipole correction. It was cut from the crystal's r²SCAN+rVV10 structure (indexed on a cell of 5.107, 5.209 and 5.268 Å at 90.0°, 99.2° and 90.0°), with a face of 7.295 × 7.409 Å at 115.0°. Hf and Zr fill alternate planes, which cross the film. Energies are on a 1×2 k-mesh that is shifted off Γ. Levels are on a 2×2 one with Γ, which can miss a band's edge, and so are HSE06's energies, as differences from r²SCAN+rVV10's. One-shot HSE06 is HSE06's energy and levels on r²SCAN+rVV10's orbitals, without self-consistency. There is no vibrational energy, substrate or electrode. The learned potential PET-MAD, with an electrostatic term of ours, relaxed 1038 arrangements of a face on 1 cut of the crystal, with the inside held, and then 48 whole films. With its steps, r²SCAN+rVV10 relaxed 3 structures, and this is the lowest that keeps the phase. The others ended +0.18 and +0.22 eV from it. No larger cell was searched, and no other phase unless the film fell into it. Every atom was free, with no symmetry. The other functionals' values are single points on that structure and on its crystal's. By our own marks, a film keeps its phase if at most a twentieth of its middle layers' bonds break, as few are new, and as vectors they lie within 0.42 Å of the crystal's on average. A bond that moves by over 1.2 Å counts as broken.", "known_errors": ["We have no measured energy for this sort of ending.", "The crystals' ionisation energies in HSE06, one-shot or self-consistent, against 9 from photoemission on oxides and GaN: 7% off on average (our mark is 10%), and 3 are too large in size; the changes between them are 71% off (mark 50%), and 24 of 27 go the right way. This missed our marks.", "A search with twice the effort, from another seed, found a lower form, by over 0.02 J/m², in 3 of 34 films with an ending or moved ions that keep their phase. The largest gain was 0.09 J/m², or 8% of their mean surface energy.", "The records give the forms so found, but a film with no such start may have missed as much.", "In PBEsol, Quantum ESPRESSO's energies for each area differ from VASP's by 1.1% on average, in 82 of our bare films.", "On average over the 306 of our bare Hf0.5Zr0.5O2 films that had both, one-shot HSE06 differs from self-consistent HSE06 by 0.2% in the energy for each area, +0.05 eV (+0.6%) in the ionisation energy and +0.13 eV (+2.4%) in the gap."], "thickness_at_the_crystal's_density_nm": 1.41, "r²SCAN+rVV10_phase": "Of the 56 bonds that its middle has as cut, it has broken 0, and it has made 0 new. As vectors they lie 0.03 Å from the crystal's. The coordination there is 6.8. So it keeps its phase.", "energies": {"about": "The film's energy over that of its crystal and the gases, for the area of its two faces, so it's their mean. The cell takes up 8 HF and gives off 4 H2O, as free molecules at 0 K.", "surface_energy_J_per_m2": {"r²SCAN+rVV10": 0.169, "r²SCAN": -0.014, "PBEsol": 0.059, "LDA": 0.123, "one-shot HSE06": -0.004}, "the_compound's_usual_phase": "monoclinic (P2₁/c)", "the_film's_energy_over_that_phase's_crystal_and_the_gases_meV_per_cation": {"r²SCAN+rVV10": 51.6, "r²SCAN": -4.4, "PBEsol": 17.9, "LDA": 37.6, "one-shot HSE06": -1.2}, "coverage": "4.08 × (O replaced by 2 F) per nm²", "energy_of_the_change_from_the_bare_film_eV": {"for": "each (O replaced by 2 F)", "r²SCAN+rVV10": -2.255, "r²SCAN": -2.178, "PBEsol": -1.958, "LDA": -2.225, "one-shot HSE06": -1.984, "methods_agree_on_the_sign": "yes"}}, "r²SCAN+rVV10_stress": {"about": "The film's stress beyond its crystal's, as the mean of its two faces. It's positive where a face would shrink, and x is along the cell's first axis.", "surface_stress_N_per_m": {"xx": 2.06, "yy": 1.5, "xy": -0.07}}, "levels_eV": {"the_top's_vacuum_over_the_bottom's": {"r²SCAN+rVV10": -0.06, "r²SCAN": -0.06, "PBEsol": -0.05, "LDA": -0.04}, "about_the_edges": "Against the vacuum beside each face. The film's own edges are its last filled and first empty levels, wherever in the film they lie. The crystal's edges are those of the bulk, placed by the mean potential at the middle layers' cations, so they leave out surface states and confinement.", "the_film's_own_edges": {"r²SCAN+rVV10": {"top": {"ionisation_energy": 8.45, "electron_affinity": 4.05}, "bottom": {"ionisation_energy": 8.51, "electron_affinity": 4.1}, "gap": 4.41}, "one-shot HSE06": {"top": {"ionisation_energy": 9.21, "electron_affinity": 3.6}, "bottom": {"ionisation_energy": 9.26, "electron_affinity": 3.65}, "gap": 5.61}}, "the_crystal's_edges": {"r²SCAN+rVV10": {"top": {"ionisation_energy": 8.46, "electron_affinity": 4.19}, "bottom": {"ionisation_energy": 8.52, "electron_affinity": 4.25}, "gap": 4.27}, "one-shot HSE06": {"top": {"ionisation_energy": 9.19, "electron_affinity": 3.75}, "bottom": {"ionisation_energy": 9.25, "electron_affinity": 3.8}, "gap": 5.45}}, "change_in_the_crystal's_ionisation_energy_from_the_bare_film_as_the_faces'_mean": {"r²SCAN+rVV10": 1.21, "one-shot HSE06": 1.21, "methods_agree_on_the_sign": "yes"}}, "r²SCAN+rVV10_structure": {"about": "Coordinations are Hoppe's effective ones, with their weighted bond lengths. An anion's charge is Bader's, with its hydrogens'. A face's anions are those down to 1.2 Å under its outer layer of cations.", "space_group_within_0.05_A": "P1", "its_cut_leaves_two_like_faces": true, "the_crystal": {"coordination": 6.7, "bond_A": 2.134, "bader_charge_e": 2.66, "anions": ["4 O on 3 cations at 2.09 Å, -1.31 e", "4 O on 4 cations at 2.20 Å, -1.36 e"]}, "layers_of_cations_from_the_top": {"coordination": [6.0, 6.6, 6.8, 6.6, 6.1], "bond_A": [2.097, 2.132, 2.135, 2.132, 2.098], "bader_charge_e": [2.69, 2.66, 2.66, 2.66, 2.69]}, "spacings_between_them_A": [2.84, 2.824, 2.826, 2.834], "their_changes_from_the_crystal's_percent": [0.6, 0.0, 0.0, 0.3], "each_face's_anions_and_any_foreign_ones_inside": {"top": ["2 F on 1 cation at 1.91 Å, -0.69 e", "2 F on 2 cations at 2.14 Å, -0.75 e", "3 O on 3 cations at 2.12 Å, -1.30 e", "2 O on 4 cations at 2.19 Å, -1.35 e"], "bottom": ["2 F on 1 cation at 1.91 Å, -0.69 e", "2 F on 2 cations at 2.13 Å, -0.76 e", "3 O on 3 cations at 2.12 Å, -1.29 e", "2 O on 4 cations at 2.19 Å, -1.35 e"]}, "cell_A": [[7.295, 0.0, 0.0], [-3.13, 6.715, 0.0], [0.0, 0.0, 28.7]], "fractional_positions": {"F": "0.7350 0.4848 0.7568; 0.4320 0.6469 0.7478; 0.3250 0.2293 0.7387; 0.5436 0.0210 0.7203; 0.0218 0.1255 0.2770; 0.2447 0.9138 0.2608; 0.1374 0.5032 0.2525; 0.8283 0.6673 0.2432", "O": "0.9982 0.3416 0.7248; 0.9564 0.8626 0.7156; 0.1847 0.6903 0.6810; 0.5726 0.5021 0.6712; 0.1285 0.1636 0.6628; 0.7842 0.2738 0.6538; 0.6922 0.9036 0.6408; 0.3515 0.0106 0.6301; 0.9056 0.6710 0.6236; 0.2974 0.5054 0.6181; 0.5397 0.3364 0.5790; 0.9379 0.1668 0.5719; 0.4864 0.8220 0.5663; 0.1559 0.9339 0.5550; 0.0500 0.5569 0.5423; 0.7154 0.6682 0.5330; 0.2657 0.3300 0.5236; 0.6619 0.1593 0.5175; 0.9029 0.9936 0.4813; 0.2986 0.8173 0.4742; 0.8479 0.4795 0.4670; 0.5200 0.5911 0.4571; 0.4131 0.2137 0.4443; 0.0762 0.3254 0.4334; 0.6264 0.9801 0.4258; 0.0252 0.8165 0.4198; 0.2680 0.6480 0.3811; 0.6588 0.4761 0.3747; 0.2119 0.1372 0.3695; 0.8760 0.2426 0.3582; 0.7845 0.8737 0.3453; 0.4343 0.9843 0.3368; 0.9908 0.6438 0.3273; 0.3805 0.4627 0.3187; 0.6082 0.2908 0.2841; 0.5664 0.8054 0.2752", "Zr": "0.2927 0.4709 0.6977; 0.8536 0.5318 0.6962; 0.6550 0.1194 0.5952; 0.2175 0.1934 0.5912; 0.0139 0.7739 0.4970; 0.5794 0.8462 0.4951; 0.3815 0.4354 0.3989; 0.9394 0.5054 0.3939; 0.3116 0.1624 0.3018; 0.7272 0.0812 0.3014", "Hf": "0.2523 0.9877 0.6971; 0.8390 0.0675 0.6968; 0.6244 0.6427 0.6052; 0.1835 0.7147 0.6003; 0.9843 0.3031 0.5040; 0.5511 0.3763 0.5022; 0.3466 0.9566 0.4078; 0.9097 0.0307 0.4039; 0.7101 0.6177 0.3038; 0.2726 0.6809 0.3025"}}, "run_times": ["a crystal's r²SCAN+rVV10 relaxation in VASP, with steps from PET-MAD (12 atoms): 255 s on 16 vCPUs (AMD EPYC).", "a search of the faces with the learned potential PET-MAD, 5 runs (60 to 64 atoms): 207 to 643 s each on 16 vCPUs (AMD EPYC, Intel Xeon).", "a film's r²SCAN+rVV10 relaxation in VASP, with steps from PET-MAD, 4 runs (60 to 64 atoms): 554 to 1,557 s each on 16 vCPUs (AMD EPYC, Intel Xeon).", "relaxations with the learned potential PET-MAD, 3 runs (60 to 64 atoms): 34 to 81 s each on 8 vCPUs (AMD EPYC, Intel Xeon).", "a film's single points in VASP, in r²SCAN+rVV10, r²SCAN, PBEsol and the LDA, with Bader's charges by critic2, 2 runs (60 to 64 atoms): 1,149 to 1,154 s each on 16 vCPUs (Intel Xeon).", "a film's one-shot HSE06 single point in VASP, after one in r²SCAN+rVV10 (64 atoms): 783 s on 32 vCPUs (Intel Xeon).", "a crystal's single points in VASP, in r²SCAN+rVV10, r²SCAN, PBEsol and the LDA, with Bader's charges by critic2 (12 atoms): 268 s on 8 vCPUs (AMD EPYC).", "a crystal's one-shot HSE06 single point in VASP, after one in r²SCAN+rVV10, 2 runs (12 atoms): 210 to 264 s each on 8 vCPUs (AMD EPYC).", "a crystal's single points in VASP, in r²SCAN+rVV10, r²SCAN, PBEsol and the LDA, with Bader's charges by critic2 (12 atoms): 322 s on 16 vCPUs (AMD EPYC).", "a film's one-shot HSE06 single point in VASP, after one in r²SCAN+rVV10 (60 atoms): 1,545 s on 16 vCPUs (AMD EPYC).", "a molecule's r²SCAN+rVV10 relaxation in VASP, and its single points in the other functionals, 2 runs (2 to 3 atoms): 457 to 496 s each on 16 vCPUs (AMD EPYC)."]}